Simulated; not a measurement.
{"formula": "CaBe2P2", "space_group": "P-3m1", "property": "electric field gradients and quadrupole couplings", "method": {"name": "r²SCAN", "program": "dft", "known_error": "In our tests on 74 crystals, 83 quadrupole couplings of various elements lay typically 10% from the measured ones, and within 25% four times in five, though small ones can be far off."}, "notes": ["The gradients are for atoms at rest. Vzz is the tensor's principal value of largest size. A coupling is the size of eQVzz/h, for the isotope's tabulated quadrupole moment Q (Stone, IAEA, INDC(NDS)-0833, 2021)."], "structure": {"cell": {"a": 3.742, "c": 6.604}, "sites": [["Ca", "1a", 0, 0, 0], ["Be", "2d", "1/3", "2/3", 0.3777], ["P", "2d", "1/3", "2/3", 0.7158]], "relaxed_in": "r²SCAN", "starting_structure": "a calculated one from the Materials Project"}, "values": {"sites": {"Ca": {"Vzz_1e21_V_per_m2": -0.95, "asymmetry": 0.0, "isotope": "43Ca", "quadrupole_coupling_size_MHz": 0.935, "highest_NQR_line_MHz": 0.2}, "Be": {"Vzz_1e21_V_per_m2": 0.046, "asymmetry": 0.0, "Vzz_axis": "along c (towards a neighbouring P)", "isotope": "9Be", "quadrupole_coupling_size_MHz": 0.058, "highest_NQR_line_MHz": 0.029}, "P": {"Vzz_1e21_V_per_m2": -0.31, "asymmetry": 0.0}}}, "ground_state": {"method": "r²SCAN", "program": "dft", "energy_above_hull_meV_per_atom": 0, "magnetic_order": "none"}, "notes_on_the_results": {"notes": ["The remaining notes are on the crystal's structure and ground state.", "At its size, the gap in r²SCAN is typically 20 to 40% too narrow, by our tests, and can be under half the real one."]}, "run_times": {"this_property": ["r²SCAN single point with electric field gradients (5 atoms, 576 k-points): 4 s on 4 vCPUs (AMD EPYC)."]}}